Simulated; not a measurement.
{"step": "Ge• + H₂ → Ge–H + H", "site": "a dangling bond on Ge, backed by two Si and one Ge", "place": "0.9 Å into the Si₀.₅Ge₀.₅ from interface 1, relaxed Si₀.₅Ge₀.₅(001) under SiO₂", "stack": "SiO₂ on relaxed Si₀.₅Ge₀.₅(001)", "series": ["a molecule that passivates one dangling bond and frees an H atom (at H106, a dangling bond on Ge, backed by two Si and one Ge) in a stack of SiO₂ on relaxed Si₀.₅Ge₀.₅(001), by the molecule", "the step X• + H₂ → X–H + H (X is the site's own atom), at the dangling bonds in a stack of SiO₂ on relaxed Si₀.₅Ge₀.₅(001)", "X• + H₂ → X–H + H (X is the site's own atom), at the dangling bond that H106 leaves in a stack of SiO₂ on relaxed Si₀.₇₅Ge₀.₂₅(001), and in stacks of the same bonding, by the channel's share of Ge"], "model": "The clean cell has 212 atoms and is 11.1 × 11.1 Å in the plane. It repeats 18 Å of Si₀.₅Ge₀.₅ and 12 Å of amorphous SiO₂, with no vacuum. In the plane the Si₀.₅Ge₀.₅ has r²SCAN's lattice constant (a = 5.550 Å). The alloy is ordered, but its atoms that bond to the film's anions are all Si, and those that bear H are Ge. Its band edges are those of a 16-atom cell, which in r²SCAN lay within 0.06 eV (about 10% of the gap) of the mean of six random 64-atom ones. The film is one small, fully bonded network of about 2.2 g/cm³, which stands in for the glass. The channel's atoms with one, two and three bonds to O number 5, 2 and 1 at interface 1, and 4, 3 and 2 at interface 2. The cell is one of 48 networks that were annealed by switching bonds under a model of springs, with four H atoms on chosen sorts of site. The learned potential PET-MAD relaxed the lowest, and r²SCAN chose among eight for a low energy, a clean gap, a small field in the channel and a usual density. The cell was aged until 47 anneals and pushes with PET-MAD proposed nothing that r²SCAN put 0.01 eV lower. r²SCAN then relaxed its atoms and its period. A real interface has many local structures, and this is only one.", "method": "Plane-wave PAW DFT in our DFT code, with waves that fade out about a cutoff of 510 eV and end at 561, the one k-point (¼, ¼, ¼) and 0.01 eV of Gaussian smearing. A model of springs sketched routes for this step, with its possible partners and the sides from which they meet. PET-MAD and another learned potential followed those, and proposed 2 routes. The meta-GGA r²SCAN took a single point at each one's top, and relaxed the ends of each, with all atoms free in a fixed lattice. It ran a climbing-image nudged elastic band of five inner images on 2 of them, and the one with about the lowest top is given, with a preference for the named bonds and for low ends. That path dipped under an end, so it was run again from the dip. The screened hybrid HSE06 then relaxed that route's ends and band again. The values in the double range-separated hybrid HISS and the long-range corrected hybrid LC-ωPBE are single points on HSE06's structures. The values in r²SCAN+rVV10 and the GGA RPBE are single points on r²SCAN's structures. The periodic images of each stage's fitted dipole are removed by this study's own model of layered dielectrics. Every functional's start, top and end were solved with a search for lower electronic states. This is one step at one site of one model, and another mechanism can be lower. The energies have no vibrations, tunnelling or temperature.", "known_errors": "Against 10 measured activation energies of H₂'s reaction with dangling bonds and of the H's loss, with zero-point terms, HSE06 was 0.35 eV off on average (16% of their size). That missed our marks, but beat predicting no change between like cases. The others' mean misses were: HISS 0.36 eV (17%), r²SCAN 0.39 eV (18%). At the Si and Ge of a channel, its barriers counted from H₂ in the gas were on average 0.33 eV too low (21%), and its energies to free an H atom 0.48 eV too high (18%). Some of the measured barriers count from H₂ dissolved in the oxide, which could move that first error by 0.1 eV (6%) either way. Those are all in Si, SiGe, SiC or SiO₂, and no other material's, passivant's or step's energy was checked. In 162 cases drawn at random, a wider search from another seed found a top over 0.1 eV lower in r²SCAN for 11, by up to 1.05 eV (65% of its barrier). In 124 cases, VASP's r²SCAN barrier on the same structures differed by 0.01 eV on average (0.9%). A site alone was relaxed once from the clean stack's structure, with no search for lower forms. ", "notes": ["In HSE06 and r²SCAN the H that is given off ends bonded to Si105, and not as a free atom."], "conventions": "The reaction energy is the end's less the start's. Each is this route's own local minimum, with the reactants or the products side by side, and their lowest form can lie well under it. Atoms keep their numbers in the clean stack, but for added ones and the site's own H, which follow those, and z runs across the layers. Each near atom is given in one periodic image, so a bond may cross the cell's edge. An IAO charge is an atom's charge in our DFT code's intrinsic atomic orbitals.", "bonds_in_HSE06": {"broken": ["Ge102–Si105", "H213–H214"], "formed": ["Ge102–H213", "Si105–H214"]}, "barrier_eV": {"HSE06": 1.39, "HISS": 1.35, "LC-ωPBE": 1.31, "r²SCAN": 1.37, "r²SCAN+rVV10": 1.36, "RPBE": 1.59}, "reverse_barrier_eV": {"HSE06": 1.23, "HISS": 1.26, "LC-ωPBE": 1.25, "r²SCAN": 1.2, "r²SCAN+rVV10": 1.17, "RPBE": 1.21}, "reaction_energy_eV": {"HSE06": 0.16, "HISS": 0.09, "LC-ωPBE": 0.05, "r²SCAN": 0.17, "r²SCAN+rVV10": 0.18, "RPBE": 0.38}, "eV over the neutral dangling bond alone and H₂ in the gas": {"start": {"HSE06": 0.05, "HISS": 0.03, "LC-ωPBE": 0.06, "r²SCAN": 0.0, "r²SCAN+rVV10": -0.1, "RPBE": 0.2}, "top": {"HSE06": 1.45, "HISS": 1.38, "LC-ωPBE": 1.36, "r²SCAN": 1.37, "r²SCAN+rVV10": 1.26, "RPBE": 1.79}, "end": {"HSE06": 0.22, "HISS": 0.12, "LC-ωPBE": 0.11, "r²SCAN": 0.17, "r²SCAN+rVV10": 0.09, "RPBE": 0.58}}, "eV over the neutral passivated site alone and a free H atom": {"start": {"HSE06": -1.21, "HISS": -1.16, "LC-ωPBE": -1.06, "r²SCAN": -1.37, "r²SCAN+rVV10": -1.43, "RPBE": -1.3}, "top": {"HSE06": 0.18, "HISS": 0.19, "LC-ωPBE": 0.25, "r²SCAN": 0.0, "r²SCAN+rVV10": -0.07, "RPBE": 0.29}, "end": {"HSE06": -1.05, "HISS": -1.07, "LC-ωPBE": -1.01, "r²SCAN": -1.2, "r²SCAN+rVV10": -1.25, "RPBE": -0.92}}, "reaction_energy_between_the_separated_parts_eV": {"HSE06": 1.27, "HISS": 1.19, "LC-ωPBE": 1.12, "r²SCAN": 1.37, "r²SCAN+rVV10": 1.33, "RPBE": 1.5}, "agreement_of_the_functionals": {"spread_of_the_barrier": "0.28 eV, or 20% of HSE06's barrier", "all_give_the_reaction_energy_one_sign": true}, "paths": {"HSE06": {"distance_along_it_angstrom": [0.0, 1.14, 2.31, 3.38, 4.56, 5.99, 7.65], "uncorrected_energy_eV": [0.0, 0.05, 0.15, 0.23, 1.39, 1.19, 0.16], "lengths_angstrom": {"Ge102–Si105": [2.41, 2.41, 2.41, 2.4, 2.4, 2.45, 3.25], "Ge102–H213": [4.46, 3.64, 2.92, 2.55, 1.56, 1.54, 1.55], "Si105–H214": [3.6, 3.24, 3.21, 3.55, 3.37, 1.94, 1.47], "H213–H214": [0.74, 0.74, 0.74, 0.74, 1.57, 2.31, 2.77]}}, "r²SCAN": {"distance_along_it_angstrom": [0.0, 1.09, 2.54, 3.81, 5.07, 6.43, 8.03], "uncorrected_energy_eV": [0.0, 0.01, 0.13, 0.24, 1.37, 1.1, 0.17], "lengths_angstrom": {"Ge102–Si105": [2.41, 2.41, 2.41, 2.41, 2.4, 2.46, 3.24], "Ge102–H213": [4.47, 3.72, 3.09, 2.7, 1.56, 1.54, 1.55], "Si105–H214": [3.64, 3.58, 3.26, 3.39, 3.25, 1.86, 1.47], "H213–H214": [0.74, 0.74, 0.74, 0.74, 1.65, 2.32, 2.71]}}}, "hydrogen's_vibrations_in_r²SCAN": {"moving_atoms_with_all_others_held": ["H213", "H214"], "harmonic_modes_per_cm": {"start": [122, 218, 245, 324, 363, 4415], "top": ["480i", 281, 393, 490, 639, 1909], "end": [385, 611, 770, 837, 1978, 2212], "H₂ in the gas": [4437]}, "zero_point_energy_to_add_eV": {"barrier": {"H": -0.122, "D": -0.087}, "top_over_H₂_in_the_gas": {"H": -0.04, "D": -0.03}, "reverse_barrier": {"H": -0.191, "D": -0.135}, "reaction_energy": {"H": 0.069, "D": 0.048}}}, "rates": {"about": "Estimates as (kT/h) exp(−barrier/kT), with any zero-point term above, and with no entropy or tunnelling. They are for atoms that already lie as at that end, so the supply of a reactant isn't in them. A barrier under 0.15 eV has none, nor has a path with no top between its ends, or an end that is held or that lies over a dip. The isotope ratio is from the harmonic partition functions of the modes above. An error of 0.1 eV is a factor of 18 at 125 °C, and of 6 at 400 °C.", "forward at 125 °C": {"log10_per_second": {"HSE06": -3.1, "HISS": -2.6, "LC-ωPBE": -2.1, "r²SCAN": -2.9, "r²SCAN+rVV10": -2.8, "RPBE": -5.7}, "spread_in_decades": 3.6, "rate_over_that_with_D_for_every_moving_H": 4.6}, "forward at 400 °C": {"log10_per_second": {"HSE06": 3.7, "HISS": 4.0, "LC-ωPBE": 4.3, "r²SCAN": 3.8, "r²SCAN+rVV10": 3.9, "RPBE": 2.2}, "spread_in_decades": 2.1, "rate_over_that_with_D_for_every_moving_H": 2.8}, "reverse at 125 °C": {"log10_per_second": {"HSE06": -0.2, "HISS": -0.6, "LC-ωPBE": -0.5, "r²SCAN": 0.1, "r²SCAN+rVV10": 0.5, "RPBE": 0.0}, "spread_in_decades": 1.1, "rate_over_that_with_D_for_every_moving_H": 4.2}, "reverse at 400 °C": {"log10_per_second": {"HSE06": 5.4, "HISS": 5.1, "LC-ωPBE": 5.2, "r²SCAN": 5.6, "r²SCAN+rVV10": 5.8, "RPBE": 5.5}, "spread_in_decades": 0.7, "rate_over_that_with_D_for_every_moving_H": 2.3}}, "electrons_in_HSE06": {"gap of Si₀.₅Ge₀.₅, eV": 0.93, "start": {"iao_charges": {"H213": 0.01, "H214": -0.01, "Ge102": -0.12}, "hirshfeld_spins": {"Ge102": 0.6}, "localised orbitals over the valence edge of Si₀.₅Ge₀.₅": [{"eV": -0.76, "spin": "up", "filling": 1.0, "largest_shares": {"Ge102": 0.31}}, {"eV": 0.83, "spin": "down", "filling": 0.0, "largest_shares": {"Ge102": 0.42, "Si94": 0.07}}]}, "top": {"iao_charges": {"H213": -0.04, "H214": -0.01, "Ge102": -0.05}, "hirshfeld_spins": {"H214": 0.67}}, "end": {"iao_charges": {"H213": -0.07, "H214": -0.16, "Ge102": 0.03}, "hirshfeld_spins": {"Ge102": 0.47}, "localised orbitals over the valence edge of Si₀.₅Ge₀.₅": [{"eV": 0.09, "spin": "up", "filling": 1.0, "largest_shares": {"Ge102": 0.34, "H214": 0.1, "Si94": 0.06, "Ge91": 0.06}}, {"eV": 1.33, "spin": "down", "filling": 0.0, "largest_shares": {"Ge102": 0.15, "H214": 0.04, "Si94": 0.03, "Ge91": 0.03}}]}}, "ends_in_HSE06": {"start": [{"atom": "H213", "bonds_angstrom": {"H214": 0.744}}, {"atom": "H214", "bonds_angstrom": {"H213": 0.744}}, {"atom": "Ge102", "bonds_angstrom": {"Si94": 2.408, "Si105": 2.411, "Ge91": 2.466}, "bond_angles_degrees": [106.9, 107.8, 116.8]}], "end": [{"atom": "H213", "bonds_angstrom": {"Ge102": 1.552}}, {"atom": "H214", "bonds_angstrom": {"Si105": 1.469}}, {"atom": "Ge102", "bonds_angstrom": {"H213": 1.552, "Si94": 2.36, "Ge91": 2.416}, "bond_angles_degrees": [107.0, 107.4, 119.1]}]}, "near_atoms_in_HSE06_angstrom": {"start": {"H214": [0.11, 0.38, 1.4], "H213": [0.08, 0.63, 2.1], "O178": [-0.93, -2.11, 0.84], "O155": [2.61, 0.26, 0.09], "O158": [1.25, 2.44, -0.02], "Ge102": [-0.94, 1.42, -2.17], "O195": [2.18, -2.01, -0.85], "Si133": [2.73, 1.84, 0.09], "O212": [-2.39, -1.83, -1.39], "Si105": [-1.97, 2.7, -0.41], "Si127": [-0.36, -2.47, 2.32], "O150": [-2.66, 1.99, 0.88], "O198": [1.24, -2.42, 2.58], "O205": [-1.07, -1.55, 3.42], "Si97": [2.36, -1.91, -2.51], "O209": [-0.92, 3.81, 0.14], "Si113": [0.68, 3.91, 0.33], "Si94": [-2.42, 0.26, -3.68], "Ge89": [0.44, -2.65, -3.71], "Si119": [-4.1, 1.45, 1.39], "Ge91": [0.41, 2.99, -3.51], "O174": [0.25, 2.63, 3.81], "O179": [-4.62, 0.36, 0.34], "Si90": [3.18, 0.11, -3.59], "O143": [-3.13, 3.47, -1.22], "O204": [-0.96, 0.65, 4.76], "Si142": [-1.55, -0.83, 4.78], "Ge86": [-1.04, -1.19, -5.01], "Si81": [1.81, 1.56, -4.91], "Si130": [-0.68, 2.18, 5.05]}, "top, those over 0.1 Å from the start": {"H214": [0.0, 0.0, 0.0], "H213": [-0.01, 0.34, -1.53]}, "end, those over 0.1 Å from the start": {"H214": [-1.3, 1.56, -0.36], "H213": [0.31, 0.19, -2.14], "O155": [2.5, 0.28, 0.1], "O158": [1.15, 2.49, -0.03], "Ge102": [-0.72, 1.27, -2.57], "O195": [2.31, -2.01, -0.84], "Si133": [2.62, 1.86, 0.09], "Si105": [-1.99, 2.8, 0.0], "O150": [-2.83, 2.43, 1.33], "O209": [-0.93, 3.99, 0.28], "Si94": [-2.42, 0.18, -3.79], "Si119": [-4.18, 1.56, 1.49], "Ge91": [0.53, 3.05, -3.62], "O179": [-4.32, 0.58, 0.23], "O143": [-2.94, 3.3, -1.21], "O204": [-1.06, 0.68, 4.74]}}, "other_routes_in_r²SCAN": ["Its top lies 0.00 eV over the given one's."], "run_times": ["r²SCAN relaxation in our DFT code (212 atoms): 49 s on 16 vCPUs (AMD EPYC).", "r²SCAN single point with a search for lower states in our DFT code, 5 runs (211 to 213 atoms): 142 to 337 s each on 16 vCPUs (AMD EPYC, Intel Xeon).", "sketches of the reaction's routes from a model of springs: 6 s on 2 vCPUs (AMD EPYC).", "searches for saddles and their ends with a learned potential, and not DFT (213 atoms): 22 s on one shared H100.", "r²SCAN single point in our DFT code, 2 runs (213 atoms): 72 to 87 s each on 16 vCPUs (Intel Xeon).", "r²SCAN relaxation of a reaction's end in our DFT code, 7 runs (211 to 213 atoms): 197 to 539 s each on 16 vCPUs (AMD EPYC, Intel Xeon).", "search of the reaction's routes with the learned potential PET-MAD (213 atoms): 588 s on 16 vCPUs (AMD EPYC).", "r²SCAN elastic band in our DFT code, 3 runs (213 atoms): 704 to 1,661 s each on 32 vCPUs (AMD EPYC).", "HSE06 relaxation in our DFT code (212 atoms): 384 s on 16 vCPUs (AMD EPYC).", "HSE06 single point with a search for lower states in our DFT code (212 atoms): 36 s on one H100.", "HSE06 relaxation of a reaction's end in our DFT code, 3 runs (211 to 213 atoms): 19 to 23 s each on one H200.", "HSE06 elastic band in our DFT code (213 atoms): 216 s on one H200.", "HSE06 single point with a search for lower states in our DFT code, 4 runs (211 to 213 atoms): 31 to 47 s each on one H200.", "HISS single point with a search for lower states in our DFT code, 5 runs (211 to 213 atoms): 46 to 72 s each on one H200.", "RPBE single point with a search for lower states in our DFT code, 5 runs (211 to 213 atoms): 116 to 232 s each on 16 vCPUs (AMD EPYC, Intel Xeon).", "r²SCAN+rVV10 single point with a search for lower states in our DFT code, 5 runs (211 to 213 atoms): 106 to 514 s each on 16 vCPUs (AMD EPYC, Intel Xeon).", "LC-ωPBE single point with a search for lower states in our DFT code, 5 runs (211 to 213 atoms): 64 to 93 s each on one H200.", "r²SCAN displacements of hydrogen in our DFT code, 3 runs (213 atoms): 492 to 850 s each on 16 vCPUs (AMD EPYC, Intel Xeon)."]}